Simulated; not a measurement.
{"material": "amorphous Hf₅₃La₂₄Ta₁₆Ti₇ oxide", "family": "optical oxide films and glasses", "design": {"base": "Hf", "second": "Ti", "second_percent": 7, "third": "Ta", "third_percent": 16, "fourth": "La", "fourth_percent": 24}, "nominal_atomic_percent": {"Hf": 17.91, "La": 8.11, "O": 66.22, "Ta": 5.41, "Ti": 2.36}, "method": "One cell of this glass, which learned potentials quenched from the melt and DFT then relaxed. One cell's values scatter about the glass's. Springs kept the hot anions from pairing. So fast a quench leaves more disorder than a real glass has, and the composition may really crystallise or unmix. VASP then calculated the cells in r²SCAN+rVV10 at one k-point, without spin. A cell counts as relaxed if no force is over 0.15 eV/Å. A learned potential proposes how the ions follow a strain or a field, and directions in which it slides are pinned. That can leave one cell's modulus a fifth too high. The moduli are Voigt's averages, an upper bound. Neighbours are counted within 1.32 times the cation's usual distance to its three nearest anions, and their means are over the cations. The mean bond length averages each kind of bond's median. The formation energy is from the elements' crystals and molecules, whose runs had their own cutoff and k-meshes, with no correction. The electrons' responses are plain r²SCAN's. The spectrum is of independent electrons on a finer mesh, with the empty bands raised by HSE06's shift. Tauc's line is fitted where α is 30,000 to 200,000 per cm, and no gap is given where it ends well below the cells' lowest transitions. The index is at 633 nm, from ε∞ in a finite field, with that spectrum's dispersion.", "check_against_measurements": {"summary": "Against measurements on dense films and bulk glasses of oxides and oxynitrides, this method's mean error, and its root-mean-square error in a change, were: density 1% low and 5% (45 cases); Young's modulus 18% low and 21% (29 cases); index 1% high and 3% (34 cases); dielectric constant κ 3% low and 37% (76 cases); Tauc gap 13% low and 23% (31 cases, and 1 with no value). Over amorphous materials of all sorts, they were 1% high and 2% for 50 bond lengths, and 1% high and 13% for 53 coordination numbers. No formation energy or thermal conductivity was compared.", "properties": {"density": {"bar": "met", "least_change_taken_as_resolved": "12%"}, "Young's modulus": {"bar": "missed, with an error in a change of 21% (23% among films), against a bar of 11% and 64% for predicting no change", "least_change_taken_as_resolved": "26%"}, "refractive index": {"bar": "missed, with an error in a change of 4.1% among films, against a bar of 3.5% and 19% for predicting no change", "least_change_taken_as_resolved": "7%"}, "dielectric constant κ": {"bar": "missed, with an error in a change of 37% (45% among films), against a bar of 15% and 90% for predicting no change", "least_change_taken_as_resolved": "57%"}, "Tauc gap": {"bar": "missed, with an error in a change of 23%, against a bar of 9% and 39% for predicting no change", "least_change_taken_as_resolved": "26%"}, "mean bond length": {"bar": "missed, with an error in a change of 2.7% among films, against a bar of 2% and 22% for predicting no change", "least_change_taken_as_resolved": "4%"}, "mean coordination number": {"bar": "missed, with an error in a change of 13% (15% among films), against a bar of 10% and 69% for predicting no change", "least_change_taken_as_resolved": "17%"}}}, "atoms_in_the_cell": {"Hf": 18, "La": 8, "O": 67, "Ta": 6, "Ti": 2}, "density_g_per_cm3": 8.079, "youngs_modulus_gpa": 114.617, "mean_coordination": 6.324, "mean_bond_length_angstrom": 2.171, "formation_energy_ev_per_atom": -3.602, "static_dielectric_constant": 20.185, "refractive_index": 2.1, "tauc_gap_ev": 4.829, "bulk_modulus_gpa": 120.042, "shear_modulus_gpa": 42.74, "electronic_dielectric_constant": 4.268, "hse06_gap_between_levels_at_gamma_ev": 4.619, "failures": [], "structure_from_the_learned_potential": {"cubic_cell_side_angstrom": 11.082, "positions_angstrom": {"Hf": [[7.966, 7.371, 3.158], [2.915, 0.654, 4.455], [9.465, 3.932, 1.647], [3.248, 5.486, 5.904], [1.823, 7.675, 7.872], [5.691, 9.724, 3.236], [0.203, 0.698, 2.351], [6.17, 10.158, 8.689], [6.43, 2.771, 10.185], [4.263, 6.067, 2.783], [2.264, 6.1, 0.182], [3.965, 9.041, 0.414], [0.027, 8.499, 1.14], [2.39, 0.253, 8.453], [1.725, 3.473, 3.156], [9.093, 4.442, 4.525], [7.92, 8.904, 0.133], [0.848, 2.26, 6.273]], "La": [[11.045, 2.42, 10.033], [8.481, 0.832, 5.383], [7.887, 7.838, 6.398], [10.173, 9.973, 8.372], [5.041, 6.825, 8.811], [3.499, 1.361, 0.667], [9.604, 6.148, 10.038], [5.726, 3.033, 3.591]], "O": [[6.816, 8.807, 1.881], [3.143, 10.455, 10.355], [9.479, 0.399, 3.221], [6.331, 6.317, 2.475], [7.694, 4.248, 0.574], [9.291, 5.128, 7.649], [0.8, 3.695, 7.788], [1.445, 9.566, 8.304], [9.027, 5.591, 2.686], [8.189, 2.96, 3.129], [1.784, 10.549, 3.08], [6.664, 0.409, 6.947], [6.772, 0.468, 3.378], [4.276, 10.851, 7.805], [8.127, 3.196, 9.057], [5.963, 1.011, 9.409], [2.772, 7.402, 9.693], [2.894, 6.805, 4.184], [3.262, 2.127, 7.706], [4.687, 1.576, 5.359], [4.293, 8.175, 2.678], [9.452, 8.105, 4.503], [9.672, 1.909, 1.109], [2.509, 5.105, 2.069], [0.457, 6.272, 8.662], [5.857, 4.846, 9.987], [9.891, 8.476, 10.432], [0.174, 10.493, 0.867], [10.842, 3.854, 3.148], [4.381, 6.612, 0.55], [2.083, 1.751, 9.847], [4.558, 10.526, 1.595], [0.401, 6.659, 0.392], [10.102, 2.755, 5.715], [4.616, 4.926, 4.472], [8.162, 10.831, 0.7], [8.001, 9.758, 9.296], [10.645, 7.986, 6.909], [7.596, 3.405, 5.74], [0.286, 1.044, 8.011], [10.529, 5.652, 5.285], [5.881, 3.111, 7.787], [6.732, 5.803, 7.498], [3.469, 2.164, 3.089], [5.104, 4.32, 1.722], [4.369, 2.923, 10.222], [6.082, 8.521, 7.585], [6.801, 8.59, 4.462], [10.396, 4.301, 11.041], [9.214, 8.201, 1.739], [7.399, 6.916, 10.895], [3.592, 7.238, 7.01], [2.066, 4.442, 10.242], [2.048, 0.549, 6.226], [5.647, 8.989, 10.312], [9.013, 10.158, 6.509], [3.623, 4.77, 7.803], [2.047, 3.817, 5.234], [2.213, 8.333, 1.358], [1.408, 6.278, 6.337], [1.597, 8.74, 5.297], [1.294, 2.19, 1.499], [1.053, 1.667, 4.149], [3.893, 9.96, 4.357], [6.554, 1.944, 1.008], [0.585, 7.975, 3.175], [7.856, 5.984, 4.862]], "Ta": [[8.031, 1.064, 1.931], [0.04, 7.552, 5.088], [5.098, 1.449, 7.187], [7.527, 4.151, 7.476], [2.485, 8.66, 3.518], [6.275, 5.502, 0.643]], "Ti": [[3.106, 3.49, 9.044], [0.033, 5.243, 7.211]]}}, "structure_relaxed_by_dft": {"cubic_cell_side_angstrom": 11.057, "positions_angstrom": {"Hf": [[7.952, 7.367, 3.155], [2.919, 0.656, 4.444], [9.424, 3.939, 1.628], [3.242, 5.471, 5.883], [1.828, 7.661, 7.838], [5.677, 9.699, 3.245], [0.209, 0.697, 2.359], [6.143, 10.14, 8.674], [6.423, 2.785, 10.168], [4.252, 6.049, 2.787], [2.253, 6.088, 0.181], [3.961, 9.006, 0.412], [0.027, 8.481, 1.138], [2.389, 0.245, 8.447], [1.708, 3.472, 3.133], [9.073, 4.414, 4.511], [7.894, 8.888, 0.127], [0.86, 2.245, 6.264]], "La": [[11.045, 2.423, 10.046], [8.455, 0.824, 5.353], [7.873, 7.809, 6.402], [10.161, 9.972, 8.348], [5.029, 6.808, 8.796], [3.53, 1.36, 0.679], [9.581, 6.158, 9.962], [5.716, 3.018, 3.585]], "O": [[6.795, 8.784, 1.882], [3.15, 10.42, 10.323], [9.449, 0.393, 3.198], [6.312, 6.308, 2.477], [7.647, 4.206, 0.561], [9.299, 5.078, 7.625], [0.834, 3.676, 7.775], [1.449, 9.542, 8.284], [8.976, 5.586, 2.666], [8.158, 2.946, 3.108], [1.785, 10.529, 3.073], [6.646, 0.405, 6.924], [6.749, 0.466, 3.376], [4.264, 10.829, 7.786], [8.125, 3.148, 9.035], [5.931, 1.027, 9.37], [2.773, 7.398, 9.673], [2.863, 6.77, 4.168], [3.241, 2.117, 7.679], [4.674, 1.577, 5.345], [4.287, 8.152, 2.687], [9.416, 8.082, 4.498], [9.633, 1.918, 1.095], [2.496, 5.097, 2.061], [0.49, 6.239, 8.626], [5.838, 4.835, 9.97], [9.871, 8.467, 10.397], [0.19, 10.477, 0.863], [10.8, 3.853, 3.134], [4.377, 6.607, 0.544], [2.105, 1.745, 9.842], [4.547, 10.494, 1.598], [0.39, 6.648, 0.378], [10.085, 2.75, 5.694], [4.626, 4.923, 4.477], [8.13, 10.809, 0.677], [7.984, 9.729, 9.253], [10.613, 7.964, 6.915], [7.568, 3.381, 5.713], [0.292, 1.04, 8.015], [10.506, 5.635, 5.265], [5.863, 3.128, 7.791], [6.785, 5.807, 7.551], [3.452, 2.166, 3.076], [5.074, 4.314, 1.728], [4.361, 2.93, 10.19], [6.053, 8.511, 7.57], [6.772, 8.559, 4.466], [10.345, 4.319, 10.994], [9.191, 8.204, 1.735], [7.395, 6.894, 10.868], [3.595, 7.218, 6.98], [2.046, 4.421, 10.237], [2.045, 0.539, 6.208], [5.647, 8.965, 10.296], [9.015, 10.142, 6.476], [3.604, 4.762, 7.791], [2.034, 3.811, 5.217], [2.213, 8.288, 1.373], [1.404, 6.272, 6.304], [1.605, 8.717, 5.307], [1.281, 2.2, 1.489], [1.049, 1.664, 4.14], [3.886, 9.938, 4.354], [6.491, 1.921, 1.012], [0.568, 7.99, 3.177], [7.835, 5.953, 4.866]], "Ta": [[8.003, 1.066, 1.92], [0.039, 7.533, 5.082], [5.087, 1.456, 7.187], [7.524, 4.124, 7.462], [2.485, 8.643, 3.522], [6.255, 5.503, 0.652]], "Ti": [[3.088, 3.481, 9.026], [0.052, 5.209, 7.179]]}}, "run_times": ["melt and quench on the learned potential PET-MAD-S 1.6 (with VASP's single points, to correct its pressure), 6 runs (98 to 103 atoms): 5,274 to 7,970 s each on 4 vCPUs (AMD EPYC, Intel Xeon).", "r²SCAN+rVV10 relaxation in VASP, 6 runs (98 to 103 atoms): 669 to 2,041 s each on 16 vCPUs (AMD EPYC, Intel Xeon).", "r²SCAN response to a field in VASP, 4 runs (98 to 103 atoms): 1,884 to 2,497 s each on 16 vCPUs (AMD EPYC, Intel Xeon).", "r²SCAN+rVV10 force constants in VASP, 4 runs (98 to 103 atoms): 676 to 1,105 s each on 16 vCPUs (AMD EPYC, Intel Xeon).", "r²SCAN+rVV10 elastic constants in VASP, 6 runs (98 to 103 atoms): 1,382 to 3,767 s each on 16 vCPUs (AMD EPYC, Intel Xeon).", "HSE06 levels in VASP, 4 runs (98 to 103 atoms): 198 to 457 s each on 16 vCPUs (AMD EPYC, Intel Xeon).", "r²SCAN optical spectrum in VASP, 4 runs (98 to 103 atoms): 535 to 1,473 s each on 16 vCPUs (AMD EPYC, Intel Xeon)."]}